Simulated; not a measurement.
{"formula": "Sr8N4F3", "space_group": "C2/m", "property": "electric field gradients and quadrupole couplings", "method": {"name": "r²SCAN", "program": "dft", "known_error": "In our tests on 74 crystals, none a known magnet or with a U, 83 quadrupole couplings lay typically 10% from the measured ones, but small ones can be far off, and in four salts with nearly degenerate d orbitals Fe's Mössbauer splittings were mostly 1.6 to 3 times too large."}, "notes": ["The gradients are for atoms at rest. Vzz is the tensor's principal value of largest size. A coupling is the size of eQVzz/h, for the isotope's tabulated quadrupole moment Q (Stone, IAEA, INDC(NDS)-0833, 2021). A site's number counts its element's sites in the structure's order.", "The gradients are those of the magnetic state, whose order, uneven filling of the orbitals or slight distortion can give a site a gradient or an asymmetry that the structure's symmetry forbids. Where it makes a site's atoms differ, the largest is given. An NQR line leaves out the hyperfine field of that order, which would split it.", "The remaining notes are on the crystal's structure and ground state.", "r²SCAN can choose the wrong magnetic order, or give one to a crystal that really has none."], "caution": "Some of these results are doubtful; see the notes after them.", "values": {"sites": {"Sr1": {"Vzz_1e21_V_per_m2": -16.1, "asymmetry": 0.79, "isotope": "87Sr", "quadrupole_coupling_size_MHz": 119, "highest_NQR_line_MHz": 18.8}, "Sr2": {"Vzz_1e21_V_per_m2": -15.2, "asymmetry": 0.77, "isotope": "87Sr", "quadrupole_coupling_size_MHz": 112, "highest_NQR_line_MHz": 17.8}, "Sr3": {"Vzz_1e21_V_per_m2": 10.5, "asymmetry": 0.59, "isotope": "87Sr", "quadrupole_coupling_size_MHz": 77.7, "highest_NQR_line_MHz": 12.6}, "Sr4": {"Vzz_1e21_V_per_m2": -9.21, "asymmetry": 0.37, "isotope": "87Sr", "quadrupole_coupling_size_MHz": 67.9, "highest_NQR_line_MHz": 11.2}, "N1": {"Vzz_1e21_V_per_m2": -0.89, "asymmetry": 0.31, "Vzz_axis": "towards a neighbouring Sr", "isotope": "14N", "quadrupole_coupling_size_MHz": 0.441, "highest_NQR_line_MHz": 0.365}, "N2": {"Vzz_1e21_V_per_m2": -0.96, "asymmetry": 0.48, "Vzz_axis": "at 67° to its shortest bond (to Sr)", "isotope": "14N", "quadrupole_coupling_size_MHz": 0.474, "highest_NQR_line_MHz": 0.412}, "N3": {"Vzz_1e21_V_per_m2": -1.56, "asymmetry": 0.99, "isotope": "14N", "quadrupole_coupling_size_MHz": 0.77, "highest_NQR_line_MHz": 0.768}, "F1": {"Vzz_1e21_V_per_m2": -1.44, "asymmetry": 0.72}, "F2": {"Vzz_1e21_V_per_m2": 1.2, "asymmetry": 0.13}}}, "structure": {"cell": {"a": 10.597, "b": 10.842, "c": 7.515, "beta": 134.79}, "sites": [["Sr", "4g", 0, 0.236, 0], ["Sr", "4h", 0, 0.2381, 0.5], ["Sr", "4i", 0.2221, 0, 0.4681], ["Sr", "4i", 0.2397, 0, 0.9905], ["N", "2a", 0, 0, 0], ["N", "2c", 0, 0, 0.5], ["N", "4e", 0.25, 0.25, 0], ["F", "2d", 0, 0.5, 0.5], ["F", "4f", 0.25, 0.25, 0.5]], "relaxed_in": "r²SCAN", "starting_structure": "a calculated one from the Alexandria database"}, "ground_state": {"method": "r²SCAN", "program": "dft", "energy_above_hull_meV_per_atom": 83, "magnetic_order": "ferromagnetic", "kind_of_order_is_decided_in_this_method": false}, "notes_on_the_results": {"notes": ["By Löwdin's projections, N1's p orbital along the axis of Vzz holds 1.42 electrons, and the two across it 1.39 each on average; N2's p orbital along the axis of Vzz holds 1.42 electrons, and the two across it 1.39 each on average; N3's p orbital along the axis of Vzz holds 1.44 electrons, and the two across it 1.39 each on average. These counts move charge from anions to cations, so they compare only between sites with like neighbours, and to about 0.03 electron. In our tests an imbalance of under 0.2 electron followed the gradient poorly.", "Where the asymmetry is near 1, Vzz's sign and axis say little.", "The remaining notes are on the crystal's structure and ground state.", "The magnetic order is undecided, since a rougher run with opposed spins, which are slight within the atomic spheres, ended near or below parallel spins and wasn't followed up.", "In r²SCAN, a gap as narrow as this crystal's is often half the real one, or less."]}, "run_times": {"this_property": ["r²SCAN single point with electric field gradients, 2 runs (15 atoms, spin-polarised): 28 s (300 k-points) and 46 s (576 k-points) on 16 vCPUs (AMD EPYC).", "r²SCAN single point (15 atoms, 300 k-points, spin-polarised): 57 s on 16 vCPUs (AMD EPYC).", "Together these used 35 vCPU-minutes."]}}